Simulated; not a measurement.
{"formula": "LaNiSb2", "space_group": "I4/mmm", "property": "electric field gradients and quadrupole couplings", "method": {"name": "r²SCAN", "program": "our DFT code", "known_error": "In our tests on 74 crystals, 83 quadrupole couplings of various elements lay typically 10% from the measured ones, and within 25% four times in five, though small ones can be far off."}, "notes": ["The gradients are for atoms at rest. Vzz is the tensor's principal value of largest size. A coupling is the size of eQVzz/h, for the isotope's tabulated quadrupole moment Q (Stone, IAEA, INDC(NDS)-0833, 2021). A site's number counts its element's sites in the structure's order.", "Spin–orbit coupling is left out, which can move the gradients at and beside Sb. In our tests it moved some heavy elements' by next to nothing, and Bi's in Bi₂Se₃ by over half.", "The gradient at Ni is less sure than the known error says. In our repeats of gradients over 0.3 × 10²¹ V/m² that passed our other checks, our DFT code's and VASP's sizes differed by over a quarter at 17 of 48 sites of Ni and 12 of 44 of Ir, against 4% of all others."], "caution": "Some of these results are doubtful; see the notes after them.", "structure": {"cell": {"a": 4.431, "c": 20.099}, "sites": [["La", "4e", 0, 0, 0.1284], ["Ni", "4d", 0, 0.5, 0.25], ["Sb", "4c", 0, 0.5, 0], ["Sb", "4e", 0, 0, 0.3117]], "relaxed_in": "r²SCAN", "starting_structure": "a calculated one from the Alexandria database"}, "values": {"sites": {"La": {"Vzz_1e21_V_per_m2": -1.14, "asymmetry": 0.0, "isotope": "139La", "quadrupole_coupling_size_MHz": 5.69, "highest_NQR_line_MHz": 1.22}, "Ni": {"Vzz_1e21_V_per_m2": 0.54, "asymmetry": 0.0, "isotope": "61Ni", "quadrupole_coupling_size_MHz": 2.13, "highest_NQR_line_MHz": 1.06}, "Sb1": {"Vzz_1e21_V_per_m2": -40.5, "asymmetry": 0.33, "Vzz_axis": "along c", "isotope": "121Sb", "quadrupole_coupling_size_MHz": 532, "highest_NQR_line_MHz": 156}, "Sb2": {"Vzz_1e21_V_per_m2": 3.45, "asymmetry": 0.0, "Vzz_axis": "along c", "isotope": "121Sb", "quadrupole_coupling_size_MHz": 45.3, "highest_NQR_line_MHz": 13.6}}}, "ground_state": {"method": "r²SCAN", "program": "our DFT code", "energy_above_hull_meV_per_atom": 54, "magnetic_order": "none"}, "notes_on_the_results": {"notes": ["By Löwdin's projections, Sb1's p orbital along the axis of Vzz holds 1.40 electrons, and the two across it 1.01 each on average; Sb2's p orbital along the axis of Vzz holds 1.24 electrons, and the two across it 1.25 each on average. These counts move charge from anions to cations, so they compare only between sites with like neighbours, and to about 0.03 electron. In our tests such counts followed large changes of a gradient, but not always those of about 10%.", "At La and Ni, a coarser mesh of k-points may change the gradient by up to a quarter, or by 0.04 × 10²¹ V/m² where it is small.", "The remaining notes are on the crystal's structure and ground state.", "Another structure of this formula, one from the Materials Project in space group P4/nmm, lies 10 meV per atom below the crystal."]}, "run_times": {"this_property": ["Our DFT code, r²SCAN single point with electric field gradients (8 atoms, 2,048 k-points): 19 s on 16 vCPUs (AMD EPYC).", "Our DFT code, r²SCAN single point with electric field gradients (8 atoms, 1,125 k-points): 33 s on 4 vCPUs (AMD EPYC).", "Our DFT code, r²SCAN single point (8 atoms, 512 k-points): 27 s on 4 vCPUs (AMD EPYC).", "Together these used 9.1 vCPU-minutes."]}}